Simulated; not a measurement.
{"formula": "HgCl", "space_group": "I4/mmm", "property": "the electronic and static permittivities, Born charges and optical vibrations at Γ", "method": {"name": "the dielectric response, starting from the crystal as relaxed in r²SCANh", "program": "our DFT code", "run_in": "r²SCANh", "by_quantity": ["birefringence: r²SCANh, of the electrons alone, at long wavelengths; in size", "refractive index: r²SCANh, of the electrons alone, at long wavelengths"], "in_general": "Perturbation theory gives the electronic permittivity and, except in most magnets, the Born charges. Where it can't take the ground state's functional, another stands in. Harmonic vibrations give the ions' part. Against measurements, r²SCAN's electronic permittivity was typically 5% off (HSE06's 2%), at worst 31% high or 66% low, and the top frequency 3%. Across 120 crystals, r²SCAN's static permittivity was typically 4% off below 20, and 21% above. Our DFT code gives the electrons' response and force constants. A repeat uses VASP. Our own scripts take slopes where runs give only forces or Berry phases, impose symmetry and sum rules, find the modes, and apply Gonze and Lee's formulas.", "caveats": ["Our DFT code calculated the response to a field and the vibrations at Γ by perturbation theory in r²SCANh, for the relaxed crystal. The field's k-mesh was a little too coarse. So the response is corrected by two thirds of the change that r²SCAN shows from that mesh to a converged one, since HSE06's electronic permittivity changed by about that share in our tests."]}, "values": {"electronic_permittivity": 4.37, "static_permittivity": 12.6, "refractive_index": 2.089, "birefringence": 0.564, "lowest_optical_vibration_at_Γ_in_cm⁻¹": 40, "highest_vibration_at_Γ_without_the_longitudinal_shift_in_cm⁻¹": 275, "highest_vibration_at_Γ_with_the_longitudinal_shift_in_cm⁻¹": 289}, "structure": {"cell": {"a": 4.536, "c": 11.021}, "sites": [["Hg", "4e", 0, 0, 0.116], ["Cl", "4e", 0, 0, 0.3365]], "relaxed_in": "r²SCANh", "starting_structure": "a measured one from the Crystallography Open Database"}, "notes_on_the_results": {"notes": ["Our DFT code calculated the response to a field and the vibrations at Γ by perturbation theory in r²SCANh, for the relaxed crystal. The field's k-mesh was a little too coarse. So the response is corrected by two thirds of the change that r²SCAN shows from that mesh to a converged one, since HSE06's electronic permittivity changed by about that share in our tests. Uncorrected, its mean is 4.35.", "Electronic permittivity ε∞, with the ions held: 3.55 in the plane of a and b and 6.00 along c, with a mean of 4.37. Well below the gap and above the vibrations, the mean gives a refractive index of 2.089, and the birefringence is 0.564, with the higher index for a field along c.", "Born charges in e, as means over directions: Hg +1.61 (principal values +1.23, +1.23 and +2.37), Cl −1.61 (principal values −2.37, −1.23 and −1.23).", "Static permittivity, with the ions free and the cell held: 14.4 in the plane of a and b and 8.86 along c, with a mean of 12.6. Of the 8.21 that the ions add to the mean, 7.26 comes from the vibration at 63 cm⁻¹ (kinetic energy 85% Cl and 15% Hg) and 0.95 from that at 238 cm⁻¹ (85% Cl and 15% Hg). The polar vibrations' mean frequency, weighted by what each adds and taken over inverse squares, is 67 cm⁻¹.", "Optical vibrations at Γ, without the longitudinal shift, in cm⁻¹: 40 (×2), 63* (×2), 132 (×2), 162, 238*, 275. Those marked * are infrared-active. The lowest one's kinetic energy is 97% Hg, and the highest one's 72% Cl and 28% Hg. With the field that a long polar wave brings, the highest frequency in any direction is 289 cm⁻¹, and that vibration's kinetic energy is 85% Cl and 15% Hg."]}, "run_times": {"this_calculation": ["Our DFT code, r²SCANh DFPT Γ-point phonons with their ground state (4 atoms, 75 k-points): 5.8 min on 16 vCPUs (Intel Xeon).", "Our DFT code, r²SCANh single point (4 atoms, 32 k-points): 8 s on 16 vCPUs (Intel Xeon).", "Our DFT code, r²SCANh DFPT permittivity and Born charges with their ground state, 2 runs (4 atoms): 42 s (32 k-points) and 78 s (75 k-points) on 16 vCPUs (Intel Xeon).", "Our DFT code, r²SCAN DFPT permittivity and Born charges with their ground state, 2 runs (4 atoms, 75 k-points): 19 s and 1.7 min (144-point k-mesh for the field's response in a reduced basis) on 4 vCPUs (AMD EPYC).", "Together these used 2.2 vCPU-hours."]}}